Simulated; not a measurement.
{"formula": "SrAl2Sb2O7", "space_group": "R32", "property": "effective masses", "method": {"name": "r²SCAN without spin–orbit coupling or phonons, as the bare bands' conductivity masses, averaged over each edge's carriers at 300 K", "program": "The DFT code and BoltzTraP2 26.3.1", "known_error": "In our tests against HSE06 with spin–orbit coupling, r²SCAN's mean masses were 8% off for the electrons of 12 semiconductors and 13% off for the holes of nine, which were mostly too light."}, "notes": ["A carrier's mass is the harmonic mean over directions.", "The distance to the next band is the least at one k-point, among the states within 0.1 eV of the edge.", "Values are capped at 50 mₑ. A heavier mass is only rough, and the interpolation's noise can make it far too light.", "Coordinates of k are in the reciprocal axes of the conventional cell.", "The remaining notes are on the crystal's structure and ground state.", "The gap in r²SCAN is typically 20 to 30% too narrow, by our tests."], "values": {"electron_mass_mₑ": 0.88, "electron_masses_by_direction_mₑ": {"in the ab plane": 0.59, "along c": "over 50"}, "electron_density_of_states_mass_mₑ": 3.4, "effective_density_of_conduction_states_at_300_K_per_cm3": 1.6e+20, "conduction_bottom_at": "near k = (0.34, 0.34, 0)", "distance_to_the_next_conduction_band_eV": 1.31, "hole_mass_mₑ": 2.3, "hole_masses_by_direction_mₑ": {"in the ab plane": 4.6, "along c": 1.2}, "hole_density_of_states_mass_mₑ": 2.4, "effective_density_of_valence_states_at_300_K_per_cm3": 9.6e+19, "valence_top_at": "Γ", "distance_to_the_next_valence_band_eV": 0.66}, "structure": {"cell": {"a": 5.36, "c": 23.355}, "sites": [["Sr", "3a", 0, 0, 0], ["Al", "6c", 0, 0, 0.4263], ["Sb", "6c", 0, 0, 0.2214], ["O", "3b", 0, 0, 0.5], ["O", "18f", -0.0002, 0.613, 0.0672]], "relaxed_in": "r²SCAN", "starting_structure": "a calculated one, made by putting other elements into a structure from the Materials Project or the Crystallography Open Database and relaxing it with the learned potential PET-OMat"}, "ground_state": {"method": "r²SCAN", "program": "dft", "energy_above_hull_meV_per_atom": 25, "magnetic_order": "none"}, "notes_on_the_results": {"notes": ["Electrons, whose edge lies at a point near k = (0.34, 0.34, 0): 0.59 mₑ in the ab plane and 64 along c, with a harmonic mean of 0.88. Their density-of-states mass, with all bands and valleys, is 3.44 mₑ. At the edge's own wavevector, the next band lies 1.64 eV higher. Among the states within 0.1 eV of the edge, that vertical distance falls to about 1.31 eV."]}, "run_times": {"this_property": ["r²SCAN single point with band energies, 2 runs (12 atoms, 49 k-points): 10 s (bands at 1 k-point) and 18 s (bands at 40 k-points) on 4 vCPUs (AMD EPYC).", "r²SCAN single point with band energies, 4 runs (12 atoms, 49 k-points): from 13 s to 23 s (both of those: bands at 320 k-points) on 16 vCPUs (AMD EPYC), summing to 72 s.", "BoltzTraP2, band interpolation and Boltzmann transport (12 atoms, 3 bands, 489 irreducible k-points): 7 s on 4 vCPUs (AMD EPYC).", "Together these used 22 vCPU-minutes."]}}